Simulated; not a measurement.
{"reaction": "GeH3(NEtMe) → GeH4 + MeN=CHMe", "what": "β-Hydride elimination from NEtMe in (ethylmethylamino)germane, in the gas", "ligands": {"NEtMe": "ethylmethylamido"}, "about": "Each species is calculated as one uncharged molecule in vacuum, in its lowest form found, whatever its form in a real solid, liquid or vapour. Molecules are chosen to fill series, and some have never been made.", "series": ["β-Hydride elimination from NEtMe in MH3(NEtMe), in the gas", "β-Hydride elimination from X in GeH3X, in the gas", "β-Hydride elimination from NEtMe in Ge(NEtMe)Z3, in the gas"], "method": {"program": "The DFT code, in Gaussian basis sets, with all electrons and scalar relativity (X2C).", "structures": "Shapes, conformers and spins were searched with the learned potential OrbMol-v2. The lowest few of each spin were then relaxed in PBE0-D3(BJ), which also gave the harmonic vibrations. That used x2c-TZVPPall on C and H, and the energies' basis on other atoms.", "energies": "Single points on those structures, each with a search for lower electronic states, in x2c-TZVPPall (quadruple zeta from K on) with added diffuse functions, and with no counterpoise correction. Open shells are unrestricted, and so is a singlet where that lowers it. Each species has the spin that is lowest in ωB97M-V, which is the main method. ωB97M(2) is a double hybrid.", "CCSD(T)": "On restricted Hartree–Fock orbitals, in x2c-TZVPPall, plus MP2's change on going to x2c-QZVPPall with added diffuse functions. Hf to Hg instead have cc-pwCVTZ-PP and cc-pwCVQZ-PP, with core potentials. The valence is correlated, with any shells just under it, and the rest is frozen. It isn't extrapolated to a complete basis.", "thermal_terms": "An ideal gas at 1 bar, of rigid rotors with PBE0-D3(BJ)'s unscaled harmonic vibrations. The entropy of modes under about 100 cm⁻¹ is damped by Grimme's formula. Only one conformer counts, so entropies and free energies of floppy molecules are rough. All the methods share these terms, and the spin–orbit shift.", "charges_and_bond_orders": "Intrinsic charges and spin populations come from the DFT code's own form of intrinsic atomic orbitals, and bond orders are Wiberg–Mayer indices in similar orbitals.", "spin_orbit_coupling": "Only degenerate radicals' first-order lowering is counted, from their PBE0 orbitals, or for a free atom from the DFT code's built-in PBE atom."}, "check_against_measurements": "This kind of step is unchecked, as the check had no such case. On 16 measured enthalpies of reductive elimination (of H2, CH4, SiH4 or a halogen, mostly from groups 13 and 14), ωB97M-V is off by a mean of 11 kJ/mol (3.7%), and passes the marks that were set beforehand.", "check_of_the_search": "Of 139 random reactions that were searched again, with 2.5 times the effort and other random starts, 0 of 263 species and 2 of 32 saddles came out over 4 kJ/mol lower. The largest fall in a barrier was 41 kJ/mol (13%). The reaction enthalpies moved by a mean of 0.1 kJ/mol (0.04%). That leaves out 1 whose repeat hadn't ended.", "products_less_reactants": {"enthalpy_at_298_K_kJ_per_mol": {"ωB97M-V": 66.0, "PBE0-D3(BJ)": 72.5, "r²SCAN-D4": 63.4, "ωB97M(2)": 68.6, "CCSD(T)": 67.1}, "agreement": "The 5 values agree on its sign. They span 9 kJ/mol, or 14% of ωB97M-V's.", "its_parts_kJ_per_mol": {"ωB97M-V electronic energy": 83.0, "spin–orbit shift": 0.0, "PBE0-D3(BJ) zero-point energy": -20.3, "heating to 298 K": 3.3}, "PBE0-D3(BJ)_entropy_at_298_K_J_per_mol_K": 140, "ωB97M-V_Gibbs_energy_at_1_bar_kJ_per_mol": {"298 K": 24, "500 K": -5, "700 K": -34}, "D3(BJ)_dispersion's_part_of_PBE0's_value_kJ_per_mol": 11.5}, "barrier": {"path": "One step, in the reactant's spin, in which a hydrogen moves from the ligand's β carbon to the centre, through a four-membered ring. No other mechanism was searched, and one may be faster.", "search": "It's the lowest found in 16 tries with the learned potential OrbMol-v2, refined in PBE0-D3(BJ). It was followed downhill to both sides in PBE0-D3(BJ) too.", "check_against_measurements": "This reaction counts as unchecked, as the check had too few cases like it. A check on 9 measured activation energies (of β-hydride elimination from alkyls of B, Al and Ga, and of the decay of SiH4, Si2H6 and GeH4) missed its marks, as only 5 gave a saddle in PBE0. With ωB97M-V added for such saddles, 9 of the same cases give one, and ωB97M-V is off by a mean of 10 kJ/mol (6.3%), and most on Si2H6, whose saddle lies under its products. Its changes between like molecules are 83% off, and too few are clear for a verdict.", "from_the_separate_reactants_to_the_saddle_without_tunnelling": {"enthalpy_at_298_K_kJ_per_mol": {"ωB97M-V": 307.1, "PBE0-D3(BJ)": 295.9, "r²SCAN-D4": 286.1, "ωB97M(2)": 314.4, "CCSD(T)": 314.5}, "agreement": "The 5 values agree on its sign. They span 28 kJ/mol, or 9% of ωB97M-V's.", "its_parts_kJ_per_mol": {"ωB97M-V electronic energy": 327.3, "spin–orbit shift": 0.0, "PBE0-D3(BJ) zero-point energy": -20.5, "heating to 298 K": 0.3}, "PBE0-D3(BJ)_entropy_at_298_K_J_per_mol_K": 2, "ωB97M-V_Gibbs_energy_at_1_bar_kJ_per_mol": {"298 K": 307, "500 K": 306, "700 K": 304}, "D3(BJ)_dispersion's_part_of_PBE0's_value_kJ_per_mol": -1.7}, "saddle_in_PBE0-D3(BJ)": {"imaginary_wavenumber_cm⁻¹": 939, "breaking": [{"bond": "C–H", "length_Å": 2.015, "order": 0.21}, {"bond": "Ge–N", "length_Å": 1.962, "order": 0.6}], "forming": [{"bond": "Ge–H", "length_Å": 1.946, "order": 0.4}], "moving_hydrogen's_intrinsic_charge_e": -0.35, "centre's_intrinsic_charge_e": 0.54, "atoms_Å": "Ge 0.000 0.000 0.000; H 0.616 1.406 0.084; H -0.684 0.053 -1.429; H 0.855 -1.262 -0.082; C -2.404 -0.639 3.193; C -1.652 -0.035 2.070; N -1.726 -0.428 0.828; C -2.476 -1.578 0.398; H -3.365 -0.124 3.301; H -1.849 -0.488 4.119; H -2.596 -1.702 3.053; H -1.206 0.928 2.261; H 0.353 -0.158 1.907; H -2.050 -2.507 0.796; H -3.526 -1.520 0.693; H -2.432 -1.622 -0.690"}}, "rates": {"method": "Transition-state theory for this one path, with no tunnelling or recrossing. It's capped where the step or its reverse would outrun the collisions of hard spheres 5 Å across. It's the forward rate alone, in the high-pressure limit, so a small molecule at a reactor's pressure can be far slower, and a surface far faster. The rates aren't checked against measurements, and an error of 10 kJ/mol changes one 8-fold at 300 °C. The methods share their entropies, whose error can be tenfold too, and isn't in the spread.", "200 °C": {"log10_of_the_rate_per_s": {"ωB97M-V": -20.8, "PBE0-D3(BJ)": -19.5, "r²SCAN-D4": -18.5, "ωB97M(2)": -21.6, "CCSD(T)": -21.6}, "spread_across_methods_in_powers_of_ten": 3.1, "in_ωB97M-V": {"set_by": "the saddle", "ΔH_kJ_per_mol": 308, "log10_of_the_prefactor_of_exp(−ΔH/RT)_per_s": 13.2}}, "300 °C": {"log10_of_the_rate_per_s": {"ωB97M-V": -14.7, "PBE0-D3(BJ)": -13.7, "r²SCAN-D4": -12.8, "ωB97M(2)": -15.4, "CCSD(T)": -15.4}, "spread_across_methods_in_powers_of_ten": 2.6, "in_ωB97M-V": {"set_by": "the saddle", "ΔH_kJ_per_mol": 308, "log10_of_the_prefactor_of_exp(−ΔH/RT)_per_s": 13.3}}, "400 °C": {"log10_of_the_rate_per_s": {"ωB97M-V": -10.5, "PBE0-D3(BJ)": -9.6, "r²SCAN-D4": -8.9, "ωB97M(2)": -11.1, "CCSD(T)": -11.1}, "spread_across_methods_in_powers_of_ten": 2.2, "in_ωB97M-V": {"set_by": "the saddle", "ΔH_kJ_per_mol": 308, "log10_of_the_prefactor_of_exp(−ΔH/RT)_per_s": 13.4}}}, "species": [{"species": "GeH3(NEtMe)", "name": "(ethylmethylamino)germane", "formula": "C3H11GeN", "spin": "singlet", "starts_relaxed": {"by the learned potential": 24, "by DFT, until clearly higher": 3}, "in_PBE0-D3(BJ)": {"bonds_to_the_centre": [{"ligand": "H", "count": 2, "distances_Å": {"Ge–H": 1.527}, "bond_order": 0.96, "relaxed_force_constant_N_per_m": 270, "ligand's_intrinsic_charge_e": -0.09}, {"ligand": "H", "count": 1, "distances_Å": {"Ge–H": 1.543}, "bond_order": 0.91, "relaxed_force_constant_N_per_m": 249, "ligand's_intrinsic_charge_e": -0.13}, {"ligand": "NEtMe", "count": 1, "distances_Å": {"Ge–N": 1.836}, "bond_order": 0.88, "relaxed_force_constant_N_per_m": 324, "ligand's_intrinsic_charge_e": -0.31}], "angles_degrees": {"H–Ge–H": [109, 112], "H–Ge–N": [107, 113]}, "centre's_charge_e": {"intrinsic": 0.62, "Bader": 1.6}, "dipole_moment_D": 0.49, "highest_filled_level_eV": -6.27, "orbital_gap_eV": 6.04, "zero_point_energy_kJ_per_mol": 351.0, "entropy_at_298_K_J_per_mol_K": 371, "strongest_harmonic_infrared_bands_[cm⁻¹,km/mol]": [[841, 190], [2074, 164], [2152, 89], [2162, 123], [2950, 90]], "atoms_Å": "Ge 0.000 0.000 0.000; H -1.359 -0.517 0.468; H 0.864 0.479 1.164; H -0.219 1.165 -0.987; C 3.104 -2.437 -1.156; C 2.264 -1.171 -1.122; N 0.878 -1.418 -0.768; C 0.135 -2.115 -1.794; H 3.052 -2.953 -0.196; H 2.771 -3.127 -1.932; H 4.148 -2.192 -1.363; H 2.692 -0.491 -0.379; H 2.343 -0.658 -2.097; H 0.542 -3.117 -1.959; H 0.139 -1.591 -2.764; H -0.905 -2.241 -1.484"}}, {"species": "GeH4", "name": "germane", "formula": "H4Ge", "spin": "singlet", "starts_relaxed": {"by the learned potential": 16, "by DFT, until clearly higher": 3}, "in_PBE0-D3(BJ)": {"bonds_to_the_centre": [{"ligand": "H", "count": 4, "distances_Å": {"Ge–H": 1.525}, "bond_order": 0.98, "relaxed_force_constant_N_per_m": 272, "ligand's_intrinsic_charge_e": -0.08}], "angles_degrees": {"H–Ge–H": [109, 110]}, "centre's_charge_e": {"intrinsic": 0.33, "Bader": 1.37}, "dipole_moment_D": 0.0, "highest_filled_level_eV": -9.63, "orbital_gap_eV": 9.37, "zero_point_energy_kJ_per_mol": 77.8, "entropy_at_298_K_J_per_mol_K": 217, "strongest_harmonic_infrared_bands_[cm⁻¹,km/mol]": [[822, 287], [2170, 375]], "atoms_Å": "Ge 0.000 0.000 0.000; H 1.116 -0.824 -0.632; H 0.448 1.453 0.119; H -0.317 -0.553 1.386; H -1.247 -0.076 -0.874"}}, {"species": "MeN=CHMe", "name": "N-methylethanimine", "formula": "C3H7N", "smiles": "CC=NC", "spin": "singlet"}], "run_times": ["search over shapes, conformers and spins, with the learned potential OrbMol-v2, 3 runs (5 to 16 atoms): 17 to 77 s each on 4 vCPUs (AMD EPYC).", "PBE0-D3(BJ) relaxations and vibrations, in the DFT code (16 atoms): 219 s on 8 vCPUs (AMD EPYC).", "single points in four functionals, with PBE0's charges and bond orders, in the DFT code, 2 runs (16 atoms): 54 to 75 s each on 8 vCPUs (AMD EPYC).", "PBE0-D3(BJ) relaxations and vibrations, in the DFT code, 2 runs (5 to 11 atoms): 15 to 30 s each on 4 vCPUs (AMD EPYC).", "single points in four functionals, with PBE0's charges and bond orders, in the DFT code, 2 runs (5 to 11 atoms): 11 to 34 s each on 4 vCPUs (AMD EPYC).", "CCSD(T) in a triple-zeta basis, and MP2 in a quadruple-zeta one, in the DFT code, 2 runs (16 atoms): 86 to 96 s each on 16 vCPUs (AMD EPYC).", "CCSD(T) in a triple-zeta basis, and MP2 in a quadruple-zeta one, in the DFT code (5 atoms): 5 s on 4 vCPUs (AMD EPYC).", "CCSD(T) in a triple-zeta basis, and MP2 in a quadruple-zeta one, in the DFT code (11 atoms): 12 s on 8 vCPUs (AMD EPYC).", "search for the saddle point, with the learned potential OrbMol-v2 (16 atoms): 242 s on 4 vCPUs (AMD EPYC).", "PBE0-D3(BJ) saddle search and vibrations, in the DFT code (16 atoms): 293 s on 8 vCPUs (AMD EPYC)."]}